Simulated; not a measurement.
{"formula": "ZnB12O14(OH)10", "space_group": "P2_1/c", "property": "relaxed structure and ground state", "method": {"name": "optB88-vdW", "program": "VASP 6.6.1", "in_general": "The crystal is relaxed with density functional theory in VASP, a plane-wave PAW code, using optB88-vdW, a nonlocal van der Waals functional, with spin. DFT starts from a learned potential's guess (PET-MAD or PET-OMat) where that lies near the starting structure, and from the starting structure too where the guess goes far. A few collinear magnetic orders are tried wherever a moment survives, and the relaxation keeps the starting symmetry unless such an order lowers it. All this is at 0 K, for perfectly ordered crystals, without zero-point energy, spin–orbit coupling or a Hubbard U. VASP gives the energies, forces and stresses, and our own optimiser moves the atoms and the cell, with the stress corrected for the finite cutoff."}, "values": {"volume_Å3_per_atom": 8.92, "density_g_per_cm3": 2.33, "formation_energy_eV_per_atom": -2.064, "band_gap_eV": 5.84, "least_direct_gap_eV": 5.84, "magnetic_order": "none"}, "structure": {"cell": {"a": 11.532, "b": 8.573, "c": 8.695, "beta": 102.68}, "sites": [["Zn", "2a", 0, 0, 0], ["H", "4e", 0.1829, 0.1167, 0.3492], ["H", "4e", 0.2107, 0.642, 0.5067], ["H", "4e", 0.2654, 0.5915, 0.0676], ["H", "4e", 0.3232, 0.2234, 0.7036], ["H", "4e", 0.4098, 0.0956, 0.9309], ["B", "4e", 0.0202, 0.2469, 0.7509], ["B", "4e", 0.086, 0.5189, 0.2038], ["B", "4e", 0.1467, 0.2029, 0.5569], ["B", "4e", 0.2827, 0.0408, 0.1396], ["B", "4e", 0.351, 0.5997, 0.896], ["B", "4e", 0.4746, 0.596, 0.708], ["O", "4e", 0.0112, 0.0775, 0.7679], ["O", "4e", 0.0498, 0.2139, 0.1003], ["O", "4e", 0.0837, 0.6765, 0.2223], ["O", "4e", 0.1306, 0.2013, 0.3816], ["O", "4e", 0.16, 0.4561, 0.1159], ["O", "4e", 0.1874, 0.535, 0.5248], ["O", "4e", 0.2651, 0.2155, 0.119], ["O", "4e", 0.2751, 0.0044, 0.3032], ["O", "4e", 0.329, 0.6528, 0.0356], ["O", "4e", 0.3985, 0.0025, 0.1103], ["O", "4e", 0.4196, 0.1386, 0.8284], ["O", "4e", 0.4511, 0.8484, 0.3478]], "relaxed_in": "optB88-vdW", "starting_structure": "a measured one from the Crystallography Open Database", "before_relaxation": {"space_group": "P2_1/c", "cell": {"a": 11.562, "b": 8.581, "c": 8.677, "beta": 102.61}, "sites": [["Zn", "2a", 0, 0, 0], ["H", "4e", 0.1726, 0.133, 0.361], ["H", "4e", 0.201, 0.619, 0.493], ["H", "4e", 0.2822, 0.594, 0.0649], ["H", "4e", 0.3103, 0.233, 0.683], ["H", "4e", 0.4172, 0.1012, 0.911], ["B", "4e", 0.0218, 0.2497, 0.7535], ["B", "4e", 0.0848, 0.5156, 0.2047], ["B", "4e", 0.147, 0.2046, 0.5599], ["B", "4e", 0.2821, 0.0395, 0.1416], ["B", "4e", 0.3512, 0.5973, 0.8976], ["B", "4e", 0.4724, 0.596, 0.7087], ["O", "4e", 0.0118, 0.0806, 0.7706], ["O", "4e", 0.0515, 0.2113, 0.1034], ["O", "4e", 0.0814, 0.6727, 0.2213], ["O", "4e", 0.1302, 0.2005, 0.3848], ["O", "4e", 0.1601, 0.4531, 0.1195], ["O", "4e", 0.1858, 0.5353, 0.5293], ["O", "4e", 0.2643, 0.2136, 0.1195], ["O", "4e", 0.2756, 0.0048, 0.3054], ["O", "4e", 0.3314, 0.6498, 0.037], ["O", "4e", 0.3965, 0.0004, 0.111], ["O", "4e", 0.4225, 0.1394, 0.8262], ["O", "4e", 0.4498, 0.8497, 0.3487]]}}, "measured": ["The calculation began from the structure of COD 1562654 (Yang et al., Journal of Solid State Chemistry, 2013, doi:10.1016/j.jssc.2013.02.017)."], "notes_on_the_results": {"notes": ["Relaxed ZnB₁₂O₁₄(OH)₁₀: space group P2_1/c, 94 atoms in the primitive cell, 8.92 Å³ per atom, 2.33 g/cm³", "Neighbours: Zn has 6 O (2 at 2.06, 2 at 2.15 and 2 at 2.16 Å) [ZnO₆ octahedron, angles 83 to 97°]. H1 and H4 have 1 O at 1.02 Å, and face 1 O at 1.55 Å (O–H···O 173 to 175°). H2 has 1 O at 0.98 Å, and faces 1 O at 2.21 Å (O–H···O 156°). H3 and H5 have 1 O at 0.99 Å, and face 1 O at 1.78 to 1.80 Å (O–H···O 172 to 175°). B1, B3 and B4 have 4 O at 1.43 to 1.57 Å. B2, B5 and B6 have 3 O at 1.36 to 1.40 Å. O1 and O2 have 2 B at 1.40 to 1.47 Å (118 to 119° apart) and 1 Zn at 2.06 to 2.16 Å. O3, O5, O8, O10 and O12 have 2 B at 1.36 to 1.48 Å (119 to 122° apart). O4 and O7 have 1 H at 1.02 Å and 2 B at 1.49 to 1.57 Å (B–O–B 126 to 129°). O6 has 1 H at 0.98 Å, 1 B at 1.46 Å and 1 Zn at 2.15 Å (B–O–Zn 127°). O9 and O11 have 1 H at 0.99 Å and 1 B at 1.37 to 1.38 Å.", "The strongest bonds, judged by their lengths, form layers, and the shortest contact between those is H–O at 1.55 Å. Between atoms other than H it is O–O at 2.57 Å.", "DFT ends in this structure both from the starting structure and from a learned potential's guess.", "Formation energy: −2.064 eV per atom, from hcp Zn (space group P6_3/mmc), H₂ molecules, α-rhombohedral B (space group R-3m) and O₂ molecules.", "Magnetism: no moments survive from a start with parallel spins.", "Band gap (optB88-vdW): 5.84 eV, direct, at Γ. The valence bands are as high at the zone-boundary point k = (0.5, 0, 0), to within 0.01 eV. Here k is in the reciprocal axes of the conventional cell."]}, "run_times": {"this_calculation": ["The learned potential PET-MAD, first guess at the structure, which DFT may not use (94 atoms): 59 s on 4 vCPUs (AMD EPYC).", "VASP, optB88-vdW single point, 2 runs (94 atoms, 8 k-points, spin-polarised, light settings): 8.1 to 16 min each on 32 vCPUs (AMD EPYC).", "The learned potential PET-OMat, finite-difference Hessian to precondition DFT's relaxation, 3 runs (94 atoms): 37 to 46 s each on 4 vCPUs (AMD EPYC), summing to 2.1 min.", "VASP, optB88-vdW relaxation, 3 runs (94 atoms): from 32 min (30 k-points, 3 steps) to 1.9 h (4 k-points, 18 steps) on 32 vCPUs, summing to 3.6 h.", "VASP, optB88-vdW single point with band energies (94 atoms, 12 k-points, bands at 59 k-points): 27 min on 32 vCPUs (AMD EPYC).", "Together these used 144 vCPU-hours."]}}